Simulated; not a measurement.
{"formula": "BaAgIn2Pb", "space_group": "I4mm", "property": "optical response and colour of a metal", "method": {"name": "r²SCAN", "program": "dft", "known_error": "In our tests on 21 metals, its reflectance near 633 nm missed the measured one by 4 percentage points in the median, but by 19 to 28 in copper, TiN and AuAl₂, and in an earlier test by 38 in VN."}, "notes": ["The spectrum is that of independent particles, without local fields or spin–orbit coupling. The free electrons' damping isn't calculated, but taken as 0.1 eV. The transitions between bands are smeared by 0.1 eV, and their lifetimes, which would smooth peaks and dips, are left out.", "A reflectance is a flat surface's at normal incidence, and the colour is that of its mirror reflection in daylight. They and ε are means over polarisations. The film is free-standing and has that mean ε, and the sunlight is AM1.5G. The sphere is far smaller than the wavelength, and a value for a range is a mean over photon energy. The dip is the lowest clear local minimum from 390 to 750 nm, and its place is only rough.", "r²SCAN puts the filled d bands of Ag too high, so any transitions from them begin too low, in a true metal by some tenths of an eV.", "The lowest plasmon is taken as the first energy at which ε₁ rises through zero with an ε₂ under 2, or under 5 if that zero is sharp. The strongest peak of energy loss can lie far higher. Over 8 eV ε₁ often grazes zero, so the plasmon can be many eV wide, and another zero could have counted. Its energy hasn't been tested against measurement."], "structure": {"cell": {"a": 4.851, "c": 12.497}, "sites": [["Ba", "2a", 0, 0, 0], ["Ag", "2a", 0, 0, 0.3802], ["In", "4b", 0, 0.5, 0.2639], ["Pb", "2a", 0, 0, 0.6089]], "relaxed_in": "r²SCAN", "starting_structure": "a guess, made by putting other elements into another crystal's structure, and relaxing or resizing it with learned potentials"}, "values": {"unscreened_plasma_energy_of_free_electrons_eV": 3.71, "least_unscreened_plasma_energy_over_polarisations_eV": 2.04, "polarisation_of_plasmon_and_onset": "across c", "lowest_plasmon_eV": 10.22, "interband_onset_eV": null, "reflectance_percent": {"450 nm": 64, "550 nm": 58, "633 nm": 61, "650 nm": 63}, "permittivity_at_633_nm": {"ε1": -5.3, "ε2": 23}, "dip_in_reflectance": {"wavelength_nm": 560, "reflectance_percent": 58}, "interband_ε2": {"0.5 eV": 73, "0.75 eV": 25, "1 eV": 21, "1.25 eV": 25, "1.5 eV": 32, "2 eV": 22, "3 eV": 11, "5 eV": 3.7}, "plasmonic_quality_−ε1/ε2_at_633_nm": 0.23, "colour_CIELAB": {"L*": 81, "a*": 1, "b*": -3, "C*": 4}, "sunlight_absorbed_by_an_opaque_piece_percent": 39, "daylight_through_a_10_nm_film_percent": 19, "width_of_hyperbolic_range_eV": 0.0, "absorption_of_a_small_sphere_in_water_um2_per_um3": {"400 to 700 nm": 14, "700 to 1350 nm": 4.4}, "mean_interband_ε2_from_800_to_2500_nm": 29}, "ground_state": {"method": "r²SCAN", "program": "dft", "energy_above_hull_meV_per_atom": 0, "magnetic_order": "none"}, "notes_on_the_results": {"notes": ["The free electrons' plasma energy is 3.71 eV (4.3 across c and 2.0 along c). The plasmon is given for light polarised across c, where the crystal conducts best. That polarisation's ε₁ first rises through zero at 1.07 eV, but with an ε₂ of 19 that is too damped to count as a plasmon. The lowest zero that is sharp, or has little loss, is the plasmon at 10.22 eV.", "Up to 8 eV, the mean ε₂ of the transitions between bands has local peaks of 96 at 0.4 eV and 38 at 1.6 eV. For light polarised across c, the ε₂ of the transitions between bands is already over 1 at 0.3 eV, the lowest energy that is looked at, so no onset is given. A clear window, in which it stays under 1 just above the plasmon, is looked for only where the plasmon lies under 5 eV.", "At 633 nm, depending on the polarisation, it reflects 63% across c and 57% along c, a contrast of 6 points.", "The absorption of a small sphere of it in water has no strong, clear peak between 0.5 and 5 eV, but rises to 135 μm² per μm³ by 5 eV. The sphere's plasmon needs ε₁ near −3.5 and a small ε₂.", "From 0.58 eV to 1.07 eV, ε₁ is negative for one polarisation and positive for another, and that is the widest of several such stretches. But to count as hyperbolic it has to be larger in size than ε₂ in both, and no such range is 0.05 eV wide. Within that stretch it comes nearest at 0.84 eV, where ε is −22 + 24i across c and 18 + 20i along c."]}, "run_times": {"this_property": ["r²SCAN single point with independent-particle optics (5 atoms, 400 k-points, 200-point k-mesh for the optics, 81 bands, k·p interpolation between the k-points): 45 s on 4 vCPUs (Intel Xeon)."]}}